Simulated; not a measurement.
{"formula": "Ba2Ir3AgSn4", "space_group": "P-4m2", "property": "optical response and colour of a metal", "method": {"name": "r²SCAN", "program": "dft", "known_error": "In our tests on 21 metals, its reflectance near 633 nm missed the measured one by 4 percentage points in the median, but by 19 to 28 in copper, TiN and AuAl₂, and in an earlier test by 38 in VN."}, "notes": ["The spectrum is that of independent particles, without local fields or spin–orbit coupling. The free electrons' damping isn't calculated, but taken as 0.1 eV. The transitions between bands are smeared by 0.1 eV, and their lifetimes, which would smooth peaks and dips, are left out.", "A reflectance is a flat surface's at normal incidence, and the colour is that of its mirror reflection in daylight. They and ε are means over polarisations. The film is free-standing and has that mean ε, and the sunlight is AM1.5G. The sphere is far smaller than the wavelength, and a value for a range is a mean over photon energy.", "The lowest plasmon is taken as the first energy at which ε₁ rises through zero with an ε₂ under 2, or under 5 if that zero is sharp. The strongest peak of energy loss can lie far higher. Over 8 eV ε₁ often grazes zero, so the plasmon can be many eV wide, and another zero could have counted. Its energy hasn't been tested against measurement."], "values": {"unscreened_plasma_energy_of_free_electrons_eV": 3.46, "least_unscreened_plasma_energy_over_polarisations_eV": 2.05, "polarisation_of_plasmon_and_onset": "across c", "lowest_plasmon_eV": 11.73, "interband_onset_eV": null, "reflectance_percent": {"450 nm": 43, "550 nm": 52, "633 nm": 56, "650 nm": 56}, "permittivity_at_633_nm": {"ε1": -5.0, "ε2": 13}, "interband_ε2": {"0.5 eV": 84, "0.75 eV": 48, "1 eV": 31, "1.25 eV": 25, "1.5 eV": 17, "2 eV": 12, "3 eV": 7.5, "5 eV": 6.2}, "plasmonic_quality_−ε1/ε2_at_633_nm": 0.39, "colour_CIELAB": {"L*": 77, "a*": 0, "b*": 9, "C*": 9}, "sunlight_absorbed_by_an_opaque_piece_percent": 41, "daylight_through_a_10_nm_film_percent": 37, "width_of_hyperbolic_range_eV": 0.0, "absorption_of_a_small_sphere_in_water_um2_per_um3": {"400 to 700 nm": 27, "700 to 1350 nm": 6.5}, "mean_interband_ε2_from_800_to_2500_nm": 37}, "structure": {"cell": {"a": 4.731, "c": 10.748}, "sites": [["Ba", "2g", 0, 0.5, 0.2481], ["Ir", "1a", 0, 0, 0], ["Ir", "2g", 0, 0.5, 0.6232], ["Ag", "1b", 0.5, 0.5, 0], ["Sn", "1c", 0.5, 0.5, 0.5], ["Sn", "1d", 0, 0, 0.5], ["Sn", "2g", 0, 0.5, 0.8711]], "relaxed_in": "r²SCAN", "starting_structure": "a calculated one from the Alexandria database"}, "ground_state": {"method": "r²SCAN", "program": "dft", "energy_above_hull_meV_per_atom": 55, "magnetic_order": "none"}, "notes_on_the_results": {"notes": ["The free electrons' plasma energy is 3.46 eV (4.0 across c and 2.0 along c). The plasmon is given for light polarised across c, where the crystal conducts best. That polarisation's ε₁ first rises through zero at 3.38 eV, but with an ε₂ of 5.7 that is too damped to count as a plasmon. The lowest zero that is sharp, or has little loss, is the plasmon at 11.73 eV.", "Up to 8 eV, the mean ε₂ of the transitions between bands has a local peak of 7.4 at 5.8 eV. For light polarised across c, the ε₂ of the transitions between bands is already over 1 at 0.3 eV, the lowest energy that is looked at, so no onset is given. A clear window, in which it stays under 1 just above the plasmon, is looked for only where the plasmon lies under 5 eV.", "At 633 nm, depending on the polarisation, it reflects 53% across c and 60% along c, a contrast of 7 points.", "Between 0.5 and 5 eV, a small sphere of it in water absorbs with its most prominent peak at 3.29 eV, where its cross-section for each volume is 48 μm² per μm³ and ε is −0.48 + 5.2i. The sphere's plasmon needs ε₁ near −3.5 and a small ε₂.", "From 0.3 eV, the lowest energy that is looked at, to 0.54 eV, ε₁ is negative for one polarisation and positive for another, and that is the widest of several such stretches. But to count as hyperbolic it has to be larger in size than ε₂ in both, and no such range is 0.05 eV wide. Within that stretch it comes nearest at 0.30 eV, where ε is −125 + 167i across c and 19 + 164i along c."]}, "run_times": {"this_property": ["r²SCAN single point with independent-particle optics (10 atoms, 256 k-points, 128-point k-mesh for the optics, 171 bands, k·p interpolation between the k-points): 2.6 min on 4 vCPUs (AMD EPYC)."]}}